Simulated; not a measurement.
{"formula": "Ga2TeSeS", "space_group": "Cc", "property": "second-order optical susceptibility", "method": {"name": "r²SCAN perturbation theory to third order, for the electrons at low frequency with the ions held, on the structure from r²SCAN+rVV10", "program": "The DFT code, with our own scripts for the figures over directions", "known_error": "In our tests on 17 crystals with gaps over 1.5 eV in r²SCAN, a main entry was typically 15% from the one measured with infrared light and at worst 3 times it, in NaNO₂, and small entries were far rougher."}, "notes": ["The response has local fields but no excitons, and keeps r²SCAN's own gap, which is about 2.1 eV on its k-mesh, though a mesh can miss the band edges.", "d is half of χ⁽²⁾, in Voigt's notation with x along a, y along b and z normal to both. Symmetry, and Kleinman's at low frequency, gives the entries that aren't listed, and all change sign in the inverted crystal.", "A powder's d is Kurtz and Perry's root mean square over orientations, which ignores phase matching. The largest d is a size, without its sign.", "The values leave out spin–orbit coupling.", "The remaining notes are on the crystal's structure and ground state.", "The gap in r²SCAN+rVV10 is typically 20 to 30% too narrow, by our tests."], "values": {"powder_d_pm_per_V": 19.2, "largest_d_with_pump_and_harmonic_polarised_alike_pm_per_V": 35.9, "light_polarised_for_that_d": "at θ = 4° from z and φ = 0° from x", "d_pm_per_V": {"d33": -35.6, "d32": 16.2, "d31": 13.8, "d11": -11.1, "d12": -4.9, "d13": -3.87}, "refractive_indices_for_light_polarised": {"at θ = 63° from z and φ = 0° from x": 2.572, "along b": 2.606, "at θ = 27° from z and φ = 180° from x": 2.714}, "miller_ratio_pm_per_V": 0.092}, "structure": {"cell": {"a": 11.7, "b": 6.903, "c": 7.631, "beta": 121.27}, "sites": [["Ga", "4a", 0, 0.0535, 0], ["Ga", "4a", 0.1623, 0.386, 0.5061], ["Te", "4a", 0.0105, 0.4183, 0.1072], ["Se", "4a", 0.3606, 0.412, 0.1233], ["S", "4a", 0.1977, 0.0896, 0.6377]], "relaxed_in": "r²SCAN+rVV10", "starting_structure": "a calculated one from the Open Quantum Materials Database"}, "ground_state": {"method": "r²SCAN+rVV10", "program": "dft", "energy_above_hull_meV_per_atom": 37, "magnetic_order": "none"}, "notes_on_the_results": {"notes": ["Miller's ratio is the powder's d over the cube of the mean linear susceptibility. The run bounds its own numerical error at 0.01 pm/V in an entry of d."]}, "run_times": {"this_property": ["r²SCAN DFPT Raman tensors and χ⁽²⁾ with their ground state (10 atoms, 48 k-points, 180-point k-mesh for the density and further k-points of its own for the field's response): 4.1 min on 16 vCPUs (AMD EPYC)."]}}